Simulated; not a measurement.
{"formula": "GeTa2O6", "space_group": "Cc", "property": "point defect", "of": {"defect": "Ta on Ge's site"}, "method": {"name": "r²SCAN supercell at one k-point, searched from several starting structures in PBEsol, relaxed in VASP, given its energies by single points in our DFT code, corrected for its size, and set against HSE06's band edges", "program": "VASP 6.6.1 for the supercells' structures, with our DFT code for their energies, our DFT code for the band edges and the permittivity, and pydefect 0.10.1 for the correction", "known_error": "This sort of defect wasn't checked systematically, but donors' levels deeper than 0.1 eV were 0.4 eV from measured ones on average, and anion vacancies' 0.6 eV; formation energies were 0.5 eV off for Schottky and Frenkel pairs, nearly all in halides, and a like calculation of neutral oxygen vacancies was 0.8 eV off. All those tests but the oxygen vacancies' had VASP's energies for the supercells, and not our DFT code's. The cells weren't relaxed again in our DFT code, which would usually change the energies only slightly. A capture's relaxation and emission peak are more sensitive to that."}, "notes": ["Charges from +3 to −1 were calculated, in a supercell of 72 atoms whose images lie 10.4 Å apart. There, at one mean-value k-point, away from Γ, VASP relaxed 17 defect structures with PBEsol, and then, with r²SCAN, the best at each charge that the defect held. A relaxation stops, often at its first step in the second functional, once it is predicted to gain under 4 meV more in the first or 8 meV in the second, and that gain is counted. One that runs out of steps may have up to 50 meV left. The size correction (after Kumagai and Oba) uses a static permittivity of 20 to 45 by axis.", "Where Ta has a partly filled d or f shell, its levels are less sure, since r²SCAN misplaces such a shell.", "Each charge's spin was chosen at a k-point that splits degenerate levels, and in PBEsol unless another came close there, so a higher one may be the true one. Only the nearest neighbours are listed, so longer bonds may be left out. In such a compound of Ta, HSE06's gap may be too wide as well as too narrow, and the levels' depths err with it. The edges' error also passes into the formation energies of charged states, and of those with a shallow or localised carrier.", "The remaining notes are on the crystal's structure and ground state.", "The gap in r²SCAN is typically 20 to 30% too narrow, by our tests."], "caution": "Some of these results are doubtful; see the notes after them.", "values": {"host_band_gap_eV": 3.3, "stable_charges": [3, 2, 0, -1], "transition_levels": [{"charges": "+3/+2", "above_valence_band_eV": 1.82, "below_conduction_band_eV": 1.48}, {"charges": "+2/0", "above_valence_band_eV": 2.5, "below_conduction_band_eV": 0.8}, {"charges": "0/-1", "above_valence_band_eV": 2.83, "below_conduction_band_eV": 0.47}], "formation_energy_with_fermi_level_at_valence_band_top_eV": {"+3": -2.06, "+2": -0.23, "+1": 2.87, "0": 4.77, "-1": 7.6}, "formation_energy_with_fermi_level_in_mid_gap_eV": 2.89, "growth_for_these_energies": {"favours_the_defect": "most", "chemical_potentials_from_elements_at_0_K_eV": {"Ta": -4.0, "Ge": 0.0}, "in_equilibrium_with": ["the phases into which the crystal would decompose, in its place", "elemental Ge", "solid GeO₂ from the Materials Project", "solid Ta₂O₅ (structure by analogy)"]}, "unpaired_electrons": {"+3": 0, "+2": 1, "0": 1, "-1": 0}, "capture_of_a_carrier": {"charge_before": 2, "captures": "hole", "zero_phonon_line_eV": 1.82, "relaxation_energy_eV": 0.82, "mean_phonon_energy_meV": 83, "huang_rhys_factor": 9.9, "classical_barrier_to_nonradiative_capture_eV": 0.3, "emission_peak_if_radiative_eV": 1.0, "emission_width_at_300_K_eV": 0.64}}, "structure": {"cell": {"a": 16.9, "b": 4.856, "c": 5.547, "beta": 90.03}, "sites": [["Ge", "4a", 0, 0.1912, 0], ["Ta", "4a", 0.1637, 0.2474, 0.3718], ["Ta", "4a", 0.3268, 0.2544, 0.0341], ["O", "4a", 0.0618, 0.0775, 0.2991], ["O", "4a", 0.1348, 0.4578, 0.6354], ["O", "4a", 0.2103, 0.0627, 0.0495], ["O", "4a", 0.2738, 0.436, 0.3448], ["O", "4a", 0.3502, 0.044, 0.7607], ["O", "4a", 0.4235, 0.4244, 0.0804]], "relaxed_in": "r²SCAN", "starting_structure": "a guess, made by putting other elements into another crystal's structure, and relaxing or resizing it with learned potentials"}, "ground_state": {"method": "r²SCAN", "program": "our DFT code", "energy_above_hull_meV_per_atom": 18, "magnetic_order": "none"}, "notes_on_the_results": {"notes": ["Aligned by the mean electrostatic potential, HSE06's valence-band top lies 0.33 eV below r²SCAN's, and its conduction-band bottom 0.34 eV above r²SCAN's, whose gap is 2.63 eV with the supercell's settings. These values leave out spin–orbit coupling, which narrows the ground state's gap by 0.05 eV. Unless it is said below, a deep level stays put while those edges move, so its depth changes by that edge's shift.", "The formation energies and levels are from single points in our DFT code with r²SCAN, at the same k-point, on the structures that VASP relaxed: the perfect cell's and the defect's at charges of +3, +2, +1, 0 and −1. The elements' energies are our DFT code's too, as the chemical potentials are. The structures, the spins, the orbitals that decide which states count and the relaxation that follows a capture are VASP's. So are r²SCAN's own gap and band edges above, and the energy by which the perfect crystal traps a carrier, which therefore compares only roughly with the energies here.", "The level (+2/0) takes more than one electron at once (negative U), and there the charge +1 lies 0.60 eV higher.", "At a charge of +3, it has 4 O at 1.80 to 2.18 Å, where Ge had 3 O at 1.88 to 2.04 Å, and one O atom has moved 0.7 Å towards the defect's site. At a charge of +2, with one unpaired electron and 82% of the atoms' spin on one Ta, it has 3 O at 1.85 to 2.01 Å, where Ge had 3 O at 1.88 to 2.04 Å. At a charge of 0, with one unpaired electron and 67% of the atoms' spin on one Ta, it has 4 O at 1.92 to 2.18 Å, where Ge had 3 O at 1.88 to 2.04 Å, and lies 0.6 Å off the site. At a charge of −1, it has 4 O at 1.93 to 2.13 Å, where Ge had 3 O at 1.88 to 2.04 Å, and lies 0.7 Å off the site.", "These energies put the crystal 18 meV per atom above its competing phases of other formulas, which is within the functional's error, so it is taken as level with them, which narrows the chemical potentials' range or fixes them.", "At a charge of +2 the defect can capture a hole from the valence-band top, which frees 1.82 eV. The atoms then move, by 1.9 amu^½ Å in mass-weighted distance, and give 0.82 eV to phonons, so the emission peaks at 1.00 eV. Of that relaxation, 0.35 eV is the correction for the cell's size, mostly for the ions' polarisation beyond it. The motion and its forces are only those within the cell. By the forces that set off that motion, the phonons' mean energy is 83 meV, and so the Huang–Rhys factor is 9.9. That makes the band 0.62 eV wide at half its height in the cold, and 0.64 eV at 300 K. The two states' parabolas cross 0.30 eV up, which is the classical barrier to capture without light. Any error in HSE06's gap passes into these energies. Stiff modes rule the phonons' mean energy, so the Huang–Rhys factor is a lower bound. This isn't the light of a transition within Ta's own d or f shells, which wasn't calculated. The hole is taken from its band's edge, though by this method it first traps itself in this crystal, by 0.78 eV, which would lower the zero-phonon line by as much. In our tests in GaN, this method's emission peaks were 0.15 to 0.9 eV too low.", "O₂ is taken as no richer than at 1000 K and 1 bar, and all else is at 0 K. With the Fermi level less than 0.69 eV above the valence-band top its energy is below zero, so it would form until it had pushed the Fermi level back."]}, "run_times": {"this_property": ["Our DFT code, r²SCAN single point (18 atoms, 36 k-points): 17 s on 4 vCPUs (Intel Xeon).", "Our DFT code, HSE06 single point with band energies (18 atoms, 36 k-points, bands at 3 k-points): 93 s on 16 vCPUs (Intel Xeon).", "Our DFT code, r²SCAN single point with band energies (18 atoms, 100 k-points, bands at 4 k-points): 64 s on 4 vCPUs (Intel Xeon).", "Our DFT code, r²SCAN DFPT Γ-point phonons, permittivity and Born charges with their ground state (18 atoms, 72 k-points, further k-points of its own for the field's response): 71 s on 16 vCPUs (AMD EPYC).", "pydefect, finite-size charge corrections, 20 runs: 2 to 3 s each on 4 vCPUs, summing to 41 s.", "Our DFT code, r²SCAN single point, 6 runs (72 atoms, 1 k-point): from 35 s (charged cell) to 92 s (spin-polarised, charged cell) on 4 vCPUs (Intel Xeon), summing to 5.8 min.", "Its runs, timed or not, include those on the perfect crystal, and any on an element, but not those behind its hull of competing phases."]}}